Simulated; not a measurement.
{"formula": "Hf2MoGa", "space_group": "P4/mmm", "property": "orbital make-up of the electronic states", "method": {"name": "r²SCAN, with Löwdin's projections of the states", "program": "our DFT code", "known_error": "In our tests on 61 crystals, our DFT code and VASP agreed within 0.05 eV on a centre and 1 point on a share nine times in ten, but another choice of orbitals often changes a share by 10 to 60% of itself, and typically moves a centre by 0.1 eV, or by 0.3 for an early metal's d and 0.7 for a metal's p."}, "notes": ["Our DFT code projects the states on free atoms' orbitals, made orthogonal by Löwdin's method, and our own script averages over energy, so counts and shares are approximate.", "A shell's centre is the mean energy of the middle 80% of its filled states, over all its element's atoms, and its marks are the means around their 10% and 90% points. Its count includes its share of the bonds, so a formally empty shell has one too.", "Energies are from the Fermi level, and states are counted down to −17 eV. A shell may have gaps between its marks, so its centre is a mean and needn't be a level. Weight in a distant band can pull a mark far out, and the centre too.", "Densities of states are of both spins, and are converged to about 5%, except beside narrow peaks and in dips. Those at the Fermi level are averaged over about 0.1 eV, so beside a steep edge they take in its tail.", "The rest of the states lies in shells that aren't named, such as most elements' outer s, or in no orbital, as between the atoms. Most metals' empty p shells aren't projected on, so their neighbours' counts and shares take in part of that weight.", "These states are calculated without spin–orbit coupling, which would split Hf 5d."], "structure": {"cell": {"a": 4.54, "c": 3.509}, "sites": [["Hf", "2e", 0, 0.5, 0.5], ["Mo", "1a", 0, 0, 0], ["Ga", "1c", 0.5, 0.5, 0]], "relaxed_in": "r²SCAN", "starting_structure": "a calculated one from the Alexandria database"}, "values": {"filled_shells": {"Hf 5d": {"electrons_per_atom": 3.0, "centre_eV": -1.9, "lower_mark_eV": -4.8, "upper_mark_eV": -0.4}, "Mo 4d": {"electrons_per_atom": 5.4, "centre_eV": -1.5, "lower_mark_eV": -3.4, "upper_mark_eV": -0.5}, "Ga 4s": {"electrons_per_atom": 1.0, "centre_eV": -6.97, "lower_mark_eV": -8.3, "upper_mark_eV": -4.1}, "Ga 4p": {"electrons_per_atom": 2.5, "centre_eV": -2.53, "lower_mark_eV": -5.0, "upper_mark_eV": -0.5}}, "states_at_the_fermi_level_per_eV_per_atom": 0.44, "mean_states_per_eV_per_atom_in_ranges_from_the_fermi_level": {"−1.5 to 0 eV": 1.15, "−0.3 to 0 eV": 0.6, "0 to 0.3 eV": 0.42, "0 to 1.5 eV": 0.44}, "shares_at_the_fermi_level_percent": {"Hf 5d": 52, "Mo 4d": 25, "Ga 4p": 12, "Ga 4s": 1, "the rest": 11}, "states_at_the_fermi_level_per_eV_per_atom_of_its_element": {"Hf 5d": 0.46, "Mo 4d": 0.43, "Ga 4s": 0.014, "Ga 4p": 0.21}}, "ground_state": {"method": "r²SCAN", "program": "our DFT code", "energy_above_hull_meV_per_atom": 52, "magnetic_order": "none"}, "notes_on_the_results": {"notes": ["Within 1.5 eV of the Fermi level the density of states, per eV and atom and averaged over about 0.1 eV, is highest (1.53) at −1.20 eV. It stays above half of that from −2.08 to −0.23 eV, which reaches beyond those 1.5 eV. Within 1.5 eV of the Fermi level it is lowest (0.25) at +0.75 eV."]}, "run_times": {"this_property": ["Our DFT code, r²SCAN single point with density of states (4 atoms, 640 k-points, 4,275-point k-mesh for the density of states): 31 s on 4 vCPUs (AMD EPYC)."]}}